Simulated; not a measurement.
{"formula": "Rb4CuHg3F12", "space_group": "I4/mmm", "property": "relaxed structure and formation energy", "method": {"name": "r²SCAN+U (U = 3 eV on Cu)", "program": "dft", "known_error": "On oxides, oxysalts and halides of mono- and divalent Cu in our tests, each left out of the fit of its elements' energies, it missed measured formation enthalpies by 0.02 eV per atom on average. Its competing phases and elements may have used any of our builds. Put on one zero, their energies agreed within 0.13 meV per atom in nine of ten, but about one magnetic run in fifty ended in another state."}, "notes": ["A learned potential took the relaxation's first steps, and DFT finished it. No distortion of lower symmetry was looked for, except any that an order of spins or orbitals brings, so the crystal may be unstable against one.", "The values with spin–orbit coupling rest on a further run, with no atom moved and the spins started along c. All the others leave it out.", "The hull is built from a list of measured and predicted phases of these elements, in the same method. Most of those were relaxed by a learned potential and then loosely by DFT, which in a few left the potential's cell as it was.", "The energies of the metals with a U, and of O₂, F₂ and Cl₂, each have a shift that is fitted to measured formation enthalpies.", "A label such as Hg1 counts that element's sites, in the structure's order.", "The formation energy is relative to bcc Rb, Cu's fitted energy, solid Hg and F₂'s fitted energy.", "Our list of phases has no other structure of this formula, so none was compared.", "In our tests on five chlorides and bromides, the gap in r²SCAN with a U was up to 1.5 eV too narrow. We have tested no fluoride, whose gap may be several eV too narrow.", "r²SCAN+U can choose the wrong magnetic order, or give one to a crystal that really has none.", "With a U, an order of the d orbitals can distort a crystal far more than it really does."], "caution": "Some of these results are doubtful; see the notes after them.", "values": {"formation_energy_eV_per_atom": -2.224, "energy_above_hull_meV_per_atom": 17, "band_gap_eV": 1.54, "density_g_per_cm3": 5.81, "volume_Å3_per_atom": 17.64, "magnetic_order": "ferromagnetic", "kind_of_order_is_decided_in_this_method": false, "net_moment_μB_per_formula_unit": 1.0, "formation_energy_with_spin_orbit_eV_per_atom": -2.216, "band_gap_with_spin_orbit_eV": 1.47, "dimensions_of_bonding": 3, "is_polar": false, "nearest_neighbours_Å": {"Cu–F": 1.94, "Hg–F": 2.14, "Rb–F": 3.13}, "neighbours": {"Rb": "12 F (4 at 3.13, 4 at 3.16 and 4 at 3.17 Å) [RbF₁₂ cuboctahedron]", "Cu": "6 F (4 at 1.94 and 2 at 2.33 Å) [CuF₆ octahedron, uneven bonds]", "Hg1": "6 F (2 at 2.19 and 4 at 2.28 Å) [HgF₆ octahedron]", "Hg2": "6 F (2 at 2.14, 2 at 2.26 and 2 at 2.48 Å) [HgF₆ octahedron, uneven bonds]", "F1 and F4": "2 Hg at 2.14 to 2.28 Å (180° apart) and 4 Rb at 3.13 to 3.16 Å", "F2": "1 Hg at 2.19 Å, 1 Cu at 2.33 Å (Hg–F–Cu 180°) and 4 Rb at 3.13 Å", "F3": "1 Cu at 1.94 Å, 1 Hg at 2.48 Å (Cu–F–Hg 180°) and 4 Rb at 3.17 Å"}, "shortest_distances_of_other_pairs_Å": {"Rb–Cu": 3.86, "Rb–Hg": 3.86}, "lowest_mixture_of_other_formulas": [{"formula": "RbHgF3", "space_group": "Pnma", "share_of_atoms": 0.75, "formation_energy_eV_per_atom": -2.187, "structure_is_by_analogy": true}, {"formula": "RbCuF3", "space_group": "I4/mcm", "share_of_atoms": 0.25, "formation_energy_eV_per_atom": -2.406, "structure_is_from": "the Materials Project"}], "energy_above_that_mixture_meV_per_atom": 17}, "structure": {"cell": {"a": 8.841, "c": 9.03}, "sites": [["Rb", "8f", 0.25, 0.25, 0.25], ["Cu", "2a", 0, 0, 0], ["Hg", "2b", 0, 0, 0.5], ["Hg", "4c", 0, 0.5, 0], ["F", "4d", 0, 0.5, 0.25], ["F", "4e", 0, 0, 0.2575], ["F", "8i", 0.2197, 0, 0], ["F", "8j", 0.242, 0.5, 0]], "relaxed_in": "r²SCAN+U (U = 3 eV on Cu)", "before_relaxation": {"source": "a calculated one from the Alexandria database", "space_group": "Im-3m", "cell": {"a": 9.013}, "sites": [["Rb", "8c", 0.25, 0.25, 0.25], ["Cu", "2a", 0, 0, 0], ["Hg", "6b", 0, 0.5, 0.5], ["F", "12d", 0.25, 0, 0.5], ["F", "12e", 0.2317, 0, 0]]}}, "notes_on_the_results": {"notes": ["Another state ties with parallel spins, which are shown by convention.", "The crystal's relaxation began in space group Im-3m with 20 atoms in the primitive cell, and didn't keep that symmetry.", "Through its 6 F, Cu shares corners with 6 Hg. Through its 6 F, each Hg shares corners with 2 Cu and 4 Hg (Hg–F–Hg 180°). That count leaves out Rb.", "The RbHgF₃ in the mixture lies 11 meV per atom below a measured form, which is in space group Pm-3m (COD 1527534).", "The magnetic order is undecided, since the lowest states are too close to rank with confidence. The spins lie 7.7 Å or more apart and hardly couple, so they would be paramagnetic at all but the lowest temperatures.", "The gap depends on the order: in r²SCAN+U and on the same k-points, another state, with opposed spins and no net moment, has a gap that is 0.06 eV wider.", "Occupations of the d shells' natural orbitals, out of 1 for each spin, with U = 3 eV on Cu: Cu, majority 1.00 × 2, 0.99 × 3 and minority 1.00 × 2, 0.99, 0.98, 0.22.", "The electrons with a U may settle in several states, and this is the lowest that a search found in this cell. The orbitals with a U have less symmetry than the starting structure, and the atoms were free to follow.", "Whether the band gap is direct is left open, since the calculated cell is nearly 4 copies of a smaller one, whose bands it folds together."]}, "run_times": {"relaxation_and_ground_state": ["The learned potential PET-MAD, first guess at the structure, which DFT may not use (20 atoms): 12 s on 4 vCPUs (AMD EPYC).", "r²SCAN+U single point (20 atoms, 3×3×3 k-mesh, spin-polarised): 29 s on 4 vCPUs (Intel Xeon).", "r²SCAN+U search for the lowest filling of the orbitals, 3 runs (20 atoms, 2×2×2 k-mesh, spin-polarised, light settings): 13 to 95 s each on 4 vCPUs (Intel Xeon), summing to 2.6 min.", "r²SCAN+U single point, 13 runs: from 10 s (20 atoms, 3×3×3 k-mesh, light settings) to 48 s (40 atoms, 16 k-points, spin-polarised, light settings) on 4 vCPUs (Intel Xeon), summing to 4.1 min.", "r²SCAN+U single point, 4 runs (spin-polarised): from 13 s (20 atoms, 5×5×5 k-mesh) to 54 s (40 atoms, 64 k-points) on 16 vCPUs (Intel Xeon), summing to 1.7 min.", "r²SCAN+U relaxation, 3 runs (20 atoms, spin-polarised): from 15 s (4×4×4 k-mesh, 3 steps) to 32 s (4×4×4 k-mesh, 7 steps) on 16 vCPUs (Intel Xeon), summing to 63 s.", "r²SCAN+U single point with band energies, 2 runs (20 atoms, 128 k-points, spin-polarised): 14 s (bands at 6 k-points) and 38 s (bands at 37 k-points) on 16 vCPUs (Intel Xeon).", "r²SCAN+U single point with band energies (20 atoms, 3×3×3 k-mesh, bands at 9 k-points, spin-polarised): 29 s on 4 vCPUs (Intel Xeon).", "r²SCAN+U+SOC single point with band energies (20 atoms, 3×3×3 k-mesh, bands at 9 k-points): 33 s on 16 vCPUs (Intel Xeon).", "Together these used 98 vCPU-minutes."]}}